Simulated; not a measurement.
{"formula": "Y3CBr5", "space_group": "P-1", "property": "refractive index and optical absorption", "method": {"name": "r²SCAN+rVV10 by independent particles, moved to HSE06's gap, without excitons, local fields, phonons or spin–orbit coupling", "program": "dft", "known_error": "In our tests on 54 crystals with direct gaps over 1.2 eV, it missed the refractive index measured below the gap by 3% on average, while Abbe numbers were about a quarter too high, and absorption near the edge was often only half the measured."}, "notes": ["Local fields, which are strong in a molecule or a molecular ion, would lower the index most along its bonds, and can halve the birefringence.", "Coordinates of k are in the reciprocal axes of the conventional cell."], "caution": "The crystal's structure or ground state is in some doubt; see the notes after the results.", "values": {"refractive_index_at_long_wavelengths": 2.5, "electronic_permittivity": 6.27, "refractive_index_at_589_nm": 2.74, "refractive_index_at_589_nm_by_polarisation": {"at 5° from b": 2.01, "at 30° from a": 2.53, "at 21° from c": 3.68}, "birefringence_at_long_wavelengths": 0.135, "birefringence_at_589_nm": 1.666, "abbe_number": null, "onset_of_direct_absorption_at_1_per_μm_eV": 1.08, "onset_above_band_gap_eV": 0.21, "onset_of_direct_absorption_at_10_per_μm_eV": 1.86, "direct_absorption_at_589_nm_per_μm": 22, "efficiency_of_an_ideal_solar_cell_0.5_μm_thick_by_direct_absorption_percent": 24.1}, "structure": {"cell": {"a": 7.234, "b": 8.683, "c": 8.786, "alpha": 107.65, "beta": 96.97, "gamma": 105.23}, "sites": [["Y", "2i", 0.025, 0.2201, 0.4177], ["Y", "2i", 0.1094, 0.5414, 0.2678], ["Y", "2i", 0.3948, 0.6505, 0.6974], ["C", "2i", 0.0978, 0.5337, 0.5463], ["Br", "2i", 0.0926, 0.8736, 0.319], ["Br", "2i", 0.1805, 0.2262, 0.137], ["Br", "2i", 0.2594, 0.5864, 0.9688], ["Br", "2i", 0.3553, 0.9722, 0.7818], ["Br", "2i", 0.4551, 0.3116, 0.5909]], "relaxed_in": "r²SCAN+rVV10", "starting_structure": "a guess, made by putting other elements into another crystal's structure, and relaxing or resizing it with learned potentials"}, "ground_state": {"method": "r²SCAN+rVV10", "program": "dft", "energy_above_hull_meV_per_atom": 0, "magnetic_order": "none"}, "notes_on_the_results": {"notes": ["Every transition is moved up by 0.34 eV, which makes the least direct gap 0.94 eV, as in HSE06. The band gap in HSE06 is 0.88 eV, and without phonons nothing is absorbed between the two.", "The transition across r²SCAN+rVV10's least direct gap, at the zone-boundary point k = (0.5, −0.5, 0), is weak: its Kane energy 2|p|²/m is 0.05 eV, as a mean over polarisations. The first transition at that point whose mean Kane energy is 1 eV or more lies 0.95 eV higher.", "Some polarisation reaches 1 per μm at 0.97 eV, and at 1.36 eV all of them do, a spread of 0.39 eV. The first polarisation lies at 44° from a and the last at 8° from b, 61° apart.", "Up to 8 eV, the mean ε₂, smoothed by 0.1 eV, has peaks of 5.6 at 2.1 eV, 3.4 at 2.8 eV and 5.7 at 3.4 eV.", "Light of 589 nm lies above the direct gap, so the index there is the real part of a complex one, which we haven't tested and which can change fast with the wavelength. The mean index doesn't rise from 656 nm to 486, where it is 3.29 and 2.21, so it has no Abbe number.", "Sunlight (AM1.5G) offers 52.1 mA/cm² above the band gap of 0.88 eV, of which a film 500 nm thick on a mirror, with no reflection at its front, absorbs 44.6 by direct transitions. With only the radiative loss of a perfect absorber with that gap, a film's efficiency would be 24.1%.", "The onsets share the error of HSE06's gap. In our tests on 27 semiconductors to which it gave under 1 eV, HSE06 missed the measured gap by 0.2 eV on average.", "The remaining notes are on the crystal's structure and ground state.", "At its size, the gap in r²SCAN+rVV10 is typically 20 to 40% too narrow, by our tests, and can be under half the real one."]}, "run_times": {"this_property": ["HSE06 single point with band energies (18 atoms, 36 k-points, bands at 6 k-points): 27 s on 32 vCPUs (Intel Xeon).", "r²SCAN+rVV10 single point with independent-particle optics (18 atoms, 80 k-points, 191 bands, k·p interpolation between the k-points): 1.8 min on 16 vCPUs (Intel Xeon).", "r²SCAN+rVV10 single point with independent-particle optics (18 atoms, 80 k-points, 1 k-point for the optics, 58 empty bands): 22 s on 16 vCPUs (AMD EPYC).", "Together these used 48 vCPU-minutes."]}}